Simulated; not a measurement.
{"formula": "Na3NbSe4", "space_group": "P-43m", "property": "spin–orbit splittings at the band edges", "method": {"name": "r²SCAN with spin–orbit coupling", "program": "dft", "known_error": "In our tests on 11 semiconductors with no atom heavier than tellurium, r²SCAN's split-off energies were typically 5% under the measured ones (in Carrier and Wei, arXiv:cond-mat/0403409), while its gaps are usually too narrow, and its spin splittings have had only one test against measurement (Sakano et al., arXiv:1205.3005)."}, "notes": ["The bands, and so the gap, were made self-consistent with spin–orbit coupling, with no atom moved.", "The remaining notes are on the crystal's structure and ground state.", "The gap in r²SCAN+rVV10 is typically 20 to 30% too narrow, by our tests."], "values": {"r²SCAN_gap_without_the_coupling_eV": 2.65, "r²SCAN_gap_with_the_coupling_eV": 2.63, "valence_top_at": "M", "conduction_bottom_at": "Γ", "valence_split_off_energy_eV": 0.17, "valence_spin_splitting_meV": 0, "valence_spin_splitting_coefficient_α_eV_Å": "under 0.05", "conduction_spin_splitting_meV": 0}, "structure": {"cell": {"a": 7.062}, "sites": [["Na", "3c", 0, 0.5, 0.5], ["Nb", "1b", 0.5, 0.5, 0.5], ["Se", "4e", 0.3028, 0.3028, 0.3028]], "relaxed_in": "r²SCAN+rVV10", "starting_structure": "a calculated one from the Open Quantum Materials Database"}, "ground_state": {"method": "r²SCAN+rVV10", "program": "dft", "energy_above_hull_meV_per_atom": 109, "magnetic_order": "none"}, "notes_on_the_results": {"notes": ["Without the coupling, the valence edge at M has three levels within 210 meV. With it, the second pair of levels there lies 178 meV lower than the first, and the third 310 meV lower. That fits one threefold level which the crystal field has split, with a split-off energy of 167 meV, though the levels' orbitals weren't examined.", "Without the coupling, the conduction edge isn't a threefold level that lies clear of the other bands, so it gets no split-off energy.", "Spins at the valence edge: the band's two branches lie within 1 meV of each other. Near M they have no splitting that is linear in k, or one with a coefficient under 0.05 eV Å. The fit gives about 0.038, which is too small to be resolved here.", "Spins at the conduction edge: the band's two branches lie within 1 meV of each other. At Γ the level is fourfold, or nearly, so no one linear coefficient describes it.", "The remaining notes are on the crystal's structure and ground state.", "The crystal lies 109 meV per atom above another structure of this formula, one built by analogy with a form of Na₃NbO₄, in space group C2/m."]}, "run_times": {"this_property": ["r²SCAN single point, 2 runs (8 atoms): 13 s (32 k-points) and 16 s (108 k-points) on 4 vCPUs (Intel Xeon).", "r²SCAN single point with band energies, 2 runs (8 atoms, 32 k-points): 11 s (bands at 6 k-points) and 12 s (bands at 19 k-points) on 4 vCPUs (Intel Xeon).", "r²SCAN+SOC single point with band energies (8 atoms, 32 k-points, with a search for the band edges over many further k-points): 45 s on 16 vCPUs (Intel Xeon).", "Together these used 15 vCPU-minutes."]}}